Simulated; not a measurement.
{"material": "amorphous Hf₆₁Ba₃₉ oxide", "nominal_atomic_percent": {"Ba": 14.94, "Hf": 23.37, "O": 61.69}, "how_its_cells_were_made": "The learned potential PET-MAD-S 1.6 cooled 6 melts of about 100 atoms (starting temperature 4400 to 4500 K) at 97 to 99 K/ps, with its pressure corrected to DFT's, to 45% of their starting temperature, and then to 300 K in a few ps. VASP, in r²SCAN+rVV10 without spin, then relaxed each glass's atoms and volume at 0 K. Springs kept the hot anions from pairing. So fast a quench leaves more disorder than a real glass has, and the composition may really crystallise or unmix.", "cell": "Number 4 of 6. One cell's values scatter about the glass's.", "atoms_in_the_cell": {"Ba": 15, "Hf": 24, "O": 63}, "structure": {"method": "A learned potential's quench, last relaxed in r²SCAN+rVV10 by our DFT code.", "cubic_cell_side_angstrom": 11.808, "positions_angstrom": {"Ba": [[4.1, 9.03, 9.36], [1.0, 0.68, 5.92], [0.08, 9.53, 7.87], [0.82, 3.25, 8.81], [10.86, 0.07, 11.01], [1.78, 3.0, 0.85], [4.31, 4.98, 9.93], [6.08, 1.42, 4.2], [6.12, 0.43, 10.81], [9.4, 7.31, 4.46], [9.98, 4.32, 1.71], [8.45, 4.35, 10.0], [4.54, 8.55, 1.96], [3.24, 0.06, 2.43], [7.9, 10.8, 1.88]], "Hf": [[1.61, 9.39, 0.15], [2.06, 0.21, 9.35], [3.75, 4.4, 3.59], [2.73, 6.4, 7.02], [5.75, 3.11, 1.29], [1.1, 6.7, 2.09], [6.98, 6.05, 1.79], [0.98, 6.4, 10.52], [8.29, 0.57, 7.89], [9.65, 2.95, 5.6], [0.29, 9.82, 3.15], [4.59, 0.31, 7.51], [6.69, 3.74, 6.58], [3.16, 9.75, 5.71], [7.35, 8.26, 11.09], [0.38, 4.44, 5.02], [5.44, 6.9, 5.13], [6.47, 9.92, 5.12], [3.57, 2.9, 6.43], [10.16, 7.66, 0.48], [10.63, 6.01, 7.45], [9.55, 10.92, 5.17], [11.03, 1.3, 2.95], [6.92, 6.76, 7.71]], "O": [[2.6, 10.84, 7.35], [4.98, 2.97, 11.36], [9.65, 11.06, 7.2], [8.73, 6.01, 8.1], [0.82, 5.63, 6.59], [9.02, 9.25, 0.09], [5.77, 10.71, 3.42], [0.09, 5.81, 3.59], [11.64, 5.98, 0.62], [7.81, 3.25, 4.89], [1.84, 8.51, 2.5], [5.02, 3.72, 5.21], [11.58, 2.97, 6.42], [11.12, 8.23, 2.28], [1.08, 1.24, 3.16], [8.88, 6.6, 2.0], [2.25, 6.93, 8.97], [2.03, 10.5, 4.26], [10.83, 3.22, 3.81], [1.5, 1.39, 10.8], [6.11, 7.05, 0.35], [3.37, 10.14, 0.43], [1.86, 4.67, 10.75], [5.01, 10.42, 6.52], [3.62, 6.03, 4.93], [10.02, 1.07, 4.9], [2.18, 8.25, 6.43], [7.44, 4.26, 0.88], [8.72, 0.9, 9.76], [4.1, 11.62, 9.41], [6.59, 7.97, 9.3], [6.59, 1.38, 1.59], [2.19, 7.38, 0.16], [11.32, 5.57, 9.32], [8.77, 6.7, 11.17], [10.51, 7.76, 6.86], [6.9, 8.15, 6.17], [8.33, 9.64, 4.23], [4.03, 2.67, 2.47], [10.37, 11.18, 3.0], [8.45, 2.59, 7.32], [4.74, 6.9, 7.29], [2.25, 3.55, 4.89], [6.45, 4.79, 8.37], [1.57, 10.19, 10.11], [3.79, 1.01, 5.59], [2.49, 5.26, 2.29], [0.66, 10.7, 1.34], [5.45, 4.85, 2.52], [11.28, 9.9, 5.07], [7.51, 11.62, 5.71], [5.42, 2.28, 7.28], [6.46, 7.16, 3.4], [10.13, 4.98, 5.74], [6.33, 9.8, 11.76], [6.48, 0.02, 8.3], [11.65, 8.24, 11.03], [10.76, 1.93, 1.11], [3.11, 4.45, 7.64], [6.85, 5.63, 5.91], [0.28, 0.4, 8.5], [2.81, 1.69, 7.94], [4.62, 8.69, 4.71]]}}, "density": {"method": "The volume that VASP's r²SCAN+rVV10 gave after the learned potential's quench.", "known_error": "It was 4% from the measured density (root mean square) in 45 oxide glasses and dense films.", "g_per_cm3": 7.41}, "thermal_conductivity": {"method": "Calculated by the harmonic theory of Allen and Feldman, in r²SCAN+rVV10 without spin, by our plane-wave PAW DFT code. That relaxed the cell's atoms again at its volume, to 0.003 eV/Å, and found its force constants by perturbation theory, at 500 eV and Γ. They were interpolated to 4×4×4 wavevectors, with the long-ranged forces of the Born charges. A mode's diffusivity sums its couplings to the others by the heat flux, and we gave that sum's delta function a Gaussian's standard deviation of 0.88 meV, which is four spacings of the lower half of the modes. The modes have Bose–Einstein statistics, and the structure is frozen at every temperature. Anharmonicity, the long free paths of sound waves, any electrons' heat and a film's interfaces are left out.", "known_error": "It usually reads low, and it failed its check on films. For about 55 bulk oxide glasses at room temperature, it gave a median 0.8 of the measured value, and 0.65 to 1.1 for eight in ten. About a quarter of those were measured as diffusivities, which we multiplied by our own heat capacities. For 19 oxide and nitride films the median was 0.8 too, but that range was 0.5 to 1.6, and it predicted the changes between one laboratory's films no better than assuming none. In–Zn and In–Ga–Zn oxides read 0.45 to 0.75, and no oxide of Hf or Zr could be checked. Other temperatures are nearly unchecked, and the cold values can be much lower still, as Si₃N₄'s was at 100 K.", "at_300_k_w_per_m_k": 0.584, "along_x_y_and_z_at_300_k_w_per_m_k": [0.595, 0.609, 0.548], "by_temperature_w_per_m_k": {"100 K": 0.333, "150 K": 0.43, "200 K": 0.5, "250 K": 0.549, "300 K": 0.584, "400 K": 0.626, "500 K": 0.65, "600 K": 0.663}}, "dielectric_response": {"method": "Perturbation theory in r²SCAN+rVV10 by our DFT code, on a shifted 2×2×2 mesh, with the ions' part from the harmonic modes at Γ. One soft mode can dominate that part in a cell.", "known_error": "These weren't themselves checked against measurements. In 356 oxide cells both constants were a median 2% above those of a method in VASP, whose static constant erred by about 25% against measured oxides. That one was 1.6 to 1.8 times too high for five of nine films with much La or Zr, and only 0.4 to 0.6 of the four highest measured constants, those of Nb₂O₅, SrTa₂O₆, LaLuO₃ and a bismuth borate.", "electronic_dielectric_constant": 3.75, "static_dielectric_constant": 17.4, "mean_born_charges_e": {"Ba": 2.75, "Hf": 4.56, "O": -2.39}}, "run_times": ["r²SCAN+rVV10 relaxation, perturbation theory with a field and Allen–Feldman sums in our DFT code (102 atoms): 951 s on 16 vCPUs (AMD EPYC)."]}